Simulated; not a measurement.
{"formula": "MgFe3(PO4)3", "space_group": "P1", "property": "magnetic ordering temperature, exchange couplings and magnons", "method": {"name": "r²SCAN+U (U = 2.5 eV on Fe) fit to collinear orders' energies, with a classical Monte Carlo", "program": "The DFT code and UppASD 6.0.2", "known_error": "On oxides and fluorides with a U it was mostly too low, and came within a quarter of the measured ordering temperature for 7 of 9 in our first test but only 1 of 11 in a second, where it gave 0.1 to 2 times the measured one, and it was far too high for a ferromagnetic iodide."}, "notes": ["These values belong to the calculated collinear order, which may well not be the real one, and another order would have others.", "The couplings are from the energies of collinear orders, with the relaxed crystal held. 40 runs were made, in cells of up to 38 atoms. The k-meshes have 32 to 96 points.", "The model leaves out anisotropy, which can hold a collinear order against a small gain.", "The Curie–Weiss temperature is much rougher than an ordering temperature, and can have the wrong sign where couplings compete.", "A coupling's neighbours are the number of such pairs that an atom of its first site has, on average.", "With a U the couplings and magnons may still be too strong. Classical spins order too low, which can hide that in the temperature.", "An element's sites are numbered as they come in the structure.", "The remaining notes are on the crystal's structure and ground state.", "In our tests on oxides, the gap in r²SCAN with a U missed measured ones by 0.5 eV on average, and was about as often too wide as too narrow.", "r²SCAN+U can choose the wrong magnetic order, or give one to a crystal that really has none."], "caution": "Some of these results are doubtful; see the notes after them.", "values": {"neel_temperature_K": null, "mean_field_temperature_K": null, "curie_weiss_temperature_K": -48, "model_keeps_the_order": false, "magnon_bandwidth_meV": null, "mean_spins_with_what_they_induce_μB": {"Fe1": 5.0, "Fe2": 4.0, "Fe3": 4.0}, "chief_couplings": [{"pair": "Fe2–Fe3", "distance_Å": 3.6, "neighbours": 1, "spins": "opposed", "J_meV": -1.57}, {"pair": "Fe2–Fe3", "distance_Å": 4.01, "neighbours": 1, "spins": "opposed", "J_meV": -1.79}, {"pair": "Fe2–Fe3", "distance_Å": 5.21, "neighbours": 1, "spins": "opposed", "J_meV": -0.31}, {"pair": "Fe2–Fe3", "distance_Å": 5.5, "neighbours": 1, "spins": "opposed", "J_meV": -0.17}, {"pair": "Fe1–Fe2", "distance_Å": 4.2, "neighbours": 1, "spins": "opposed", "J_meV": -0.7}, {"pair": "Fe1–Fe2", "distance_Å": 4.61, "neighbours": 1, "spins": "opposed", "J_meV": -1.57}, {"pair": "Fe1–Fe2", "distance_Å": 5.72, "neighbours": 1, "spins": "opposed", "J_meV": -1.37}, {"pair": "Fe1–Fe2", "distance_Å": 5.92, "neighbours": 1, "spins": "opposed", "J_meV": -2.11}, {"pair": "Fe1–Fe3", "distance_Å": 5.02, "neighbours": 1, "spins": "opposed", "J_meV": -0.14}, {"pair": "Fe1–Fe3", "distance_Å": 5.32, "neighbours": 1, "spins": "opposed", "J_meV": -0.04}, {"pair": "Fe1–Fe3", "distance_Å": 6.28, "neighbours": 1, "spins": "opposed", "J_meV": -1.97}, {"pair": "Fe1–Fe3", "distance_Å": 6.46, "neighbours": 1, "spins": "opposed", "J_meV": -2.41}, {"pair": "Fe1–Fe3", "distance_Å": 6.64, "neighbours": 1, "spins": "parallel", "J_meV": -0.01}, {"pair": "Fe1–Fe1", "distance_Å": 5.29, "neighbours": 2, "spins": "parallel", "J_meV": -0.5}, {"pair": "Fe1–Fe1", "distance_Å": 5.31, "neighbours": 2, "spins": "parallel", "J_meV": -0.05}, {"pair": "Fe1–Fe1", "distance_Å": 5.35, "neighbours": 2, "spins": "parallel", "J_meV": -2.7}, {"pair": "Fe2–Fe2", "distance_Å": 5.29, "neighbours": 2, "spins": "parallel", "J_meV": -0.03}, {"pair": "Fe2–Fe2", "distance_Å": 5.31, "neighbours": 2, "spins": "parallel", "J_meV": -0.35}, {"pair": "Fe2–Fe2", "distance_Å": 5.35, "neighbours": 2, "spins": "parallel", "J_meV": 0.03}]}, "structure": {"cell": {"a": 5.348, "b": 5.312, "c": 10.652, "alpha": 88.58, "beta": 86.56, "gamma": 59.49}, "sites": [["Mg", "1a", -0.028, -0.0059, 0.0699], ["Fe", "1a", -0.0058, 0.5391, 0.3363], ["Fe", "1a", 0.5027, -0.0348, 0.6663], ["Fe", "1a", 0.5063, 0.5059, -0.0793], ["P", "1a", 0.4729, 0.0077, 0.1519], ["P", "1a", 0.4637, 0.5193, 0.5031], ["P", "1a", 1.0212, 0.4855, 0.8663], ["O", "1a", 0.0634, 0.7188, 0.9301], ["O", "1a", 0.3179, 0.2852, 0.8009], ["O", "1a", 0.2123, 0.1818, 0.2456], ["O", "1a", 0.2603, 0.6302, 0.3906], ["O", "1a", 0.3994, 0.8049, 0.085], ["O", "1a", 0.3275, 0.738, 0.6108], ["O", "1a", 0.5293, 0.2124, 0.5349], ["O", "1a", 0.5331, 0.2051, 0.0648], ["O", "1a", 0.7537, 0.6272, 0.7859], ["O", "1a", 0.7748, 0.8312, 0.2137], ["O", "1a", 0.7505, 0.5095, 0.4561], ["O", "1a", 0.9362, 0.3226, 0.9661]], "relaxed_in": "r²SCAN+U (U = 2.5 eV on Fe)", "starting_structure": "a calculated one from the Materials Project"}, "ground_state": {"method": "r²SCAN+U", "program": "dft", "energy_above_hull_meV_per_atom": 89, "magnetic_order": "antiferromagnetic"}, "notes_on_the_results": {"notes": ["They are fitted to E = −Σ J e·e over pairs of unit vectors, so a positive J favours parallel spins. There are 23 couplings, out to 6.9 Å, which take in those of longer bonds. Of the couplings, 4 are too small to tell from none, and taken as none. The fit misses the energies by 0.01 meV per spin, where those energies span 9.4 meV per spin.", "All of one atom's couplings add up to: Fe1 +3.82, Fe2 +8.90, Fe3 +8.40 meV. In such a sum each counts as positive where it favours this order. In the model, parallel spins lie 9.4 meV per spin above this order, with the structure held.", "Cooled in UppASD, the model ends in a spiral or canted state, 0.30 meV per spin below this order. That gain is 7.9% of the cooled state's energy. In that state the Fe1–Fe2 pairs at 4.61 Å that are opposed in this order have a mean cosine of −0.44, and the Fe1–Fe1 pairs at 5.35 Å that are parallel in this order have a mean cosine of −0.26.", "In a classical Monte Carlo (UppASD) the cooled state orders at 15 K, against 32 K in mean field. Since that state isn't the collinear order that was calculated, neither of its temperatures is given as a value.", "With the same couplings, quantum spins that all had one S would have mean-field and Curie–Weiss temperatures (S + 1)/S times as large as these classical ones. But the model's moments differ in size, and if the real spins do too, no such factor holds.", "The remaining notes are on the crystal's structure and ground state.", "The crystal's relaxation moved far from the starting structure."]}, "run_times": {"this_property": ["r²SCAN+U single point, 40 runs (spin-polarised): from 18 s (38 atoms, 32 k-points) to 82 s (38 atoms, 48 k-points) on 16 vCPUs, summing to 32 min.", "UppASD, classical Heisenberg Monte Carlo temperature scan with the model's ground state (6 spins and 38 couplings per cell, supercells of some thousands of spins): 56 s on 16 vCPUs (AMD EPYC).", "Together these used 8.7 vCPU-hours."]}}